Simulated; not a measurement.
{"formula": "Y3Cu2In4", "space_group": "C2/m", "property": "plasma frequency and Fermi velocity", "method": {"name": "r²SCAN", "program": "The DFT code and BoltzTraP2 26.3.1", "known_error": "In our tests on 28 metals, its plasma frequencies missed the measured ones by 13% in the median and were mostly too high, most of all in the magnets Fe and FeSn, at 1.7 and 2.6 times the measured."}, "notes": ["BoltzTraP2 interpolated the bands from 6070 irreducible k-points. The sums over the Fermi surface are at 300 K, without spin–orbit coupling. The plasma frequency is Drude's, unscreened. All electrons are taken to have one mean free path λ, which isn't calculated. Correlations that make electrons heavier are left out."], "structure": {"cell": {"a": 10.922, "b": 4.632, "c": 8.915, "beta": 113.65}, "sites": [["Y", "2a", 0, 0, 0], ["Y", "4i", 0.3272, 0, 0.3526], ["Cu", "4i", 0.3993, 0, 0.7261], ["In", "4i", 0.0371, 0, 0.3628], ["In", "4i", 0.2691, 0, 0.9168]], "relaxed_in": "r²SCAN", "starting_structure": "a calculated one from the Alexandria database"}, "values": {"plasma_frequency_eV": 3.42, "rms_fermi_velocity_1e5_m_per_s": 4.62, "resistivity_times_mean_free_path_1e-16_ohm_m2": 20.6, "lowest_plasma_frequency_eV": 3.14, "highest_plasma_frequency_eV": 3.87, "resistivity_times_mean_free_path_along_best_axis_1e-16_ohm_m2": 15.9, "resistivity_times_mean_free_path_along_worst_axis_1e-16_ohm_m2": 24.7}, "ground_state": {"method": "r²SCAN", "program": "dft", "energy_above_hull_meV_per_atom": 32, "magnetic_order": "none"}, "notes_on_the_results": {"notes": ["The plasma frequency is 3.87 eV at 11° from a, 3.19 along b and 3.14 at 11° from the normal to the ab plane, with a root mean square of 3.42. On their own k-mesh, these sums have 0.48 states per eV and atom at the Fermi level.", "The resistivity times λ is 15.9 × 10⁻¹⁶ Ω m² at 10° from the normal to the bc plane, 23.7 at 10° from c and 24.7 along b, with a harmonic mean of 20.6."]}, "run_times": {"this_property": ["r²SCAN single point with band energies, 13 runs (9 atoms, 240 k-points): from 11 s (bands at 116 k-points) to 43 s (bands at 1,517 k-points) on 16 vCPUs (AMD EPYC), summing to 5.7 min.", "BoltzTraP2, band interpolation and Boltzmann transport, 4 runs (9 atoms, 6 bands): from 3 s (116 irreducible k-points) to 17 s (2,017 irreducible k-points) on 4 vCPUs (Intel Xeon), summing to 28 s.", "BoltzTraP2, band interpolation and Boltzmann transport (9 atoms, 6 bands, 6,070 irreducible k-points): 1.7 min on 32 vCPUs (AMD EPYC).", "Together these used 2.4 vCPU-hours."]}}